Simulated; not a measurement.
{"formula": "Ca2CeCl8", "space_group": "C2/m", "property": "electric field gradients and quadrupole couplings", "method": {"name": "r²SCAN+rVV10", "program": "dft", "known_error": "In our tests on 74 crystals, 83 quadrupole couplings of various elements lay typically 10% from the measured ones, and within 25% four times in five, though small ones can be far off."}, "notes": ["The gradients are for atoms at rest. Vzz is the tensor's principal value of largest size. A coupling is the size of eQVzz/h, for the isotope's tabulated quadrupole moment Q (Stone, IAEA, INDC(NDS)-0833, 2021). A site's number counts its element's sites in the structure's order.", "Spin–orbit coupling is left out, which can move the gradients at and beside Ce. In our tests it moved some heavy elements' by next to nothing, and Bi's in Bi₂Se₃ by over half."], "caution": "Some of these results are doubtful; see the notes after them.", "structure": {"cell": {"a": 11.53, "b": 8.774, "c": 6.189, "beta": 107.27}, "sites": [["Ca", "4i", 0.341, 0, 0.5728], ["Ce", "2a", 0, 0, 0], ["Cl", "4i", 0.1334, 0, 0.7328], ["Cl", "4i", 0.4217, 0, 0.2116], ["Cl", "8j", 0.1537, 0.2, 0.253]], "relaxed_in": "r²SCAN+rVV10", "starting_structure": "a calculated one from the Alexandria database"}, "values": {"sites": {"Ca": {"Vzz_1e21_V_per_m2": -1.75, "asymmetry": 0.88, "isotope": "43Ca", "quadrupole_coupling_size_MHz": 1.73, "highest_NQR_line_MHz": 0.34}, "Ce": {"Vzz_1e21_V_per_m2": 8.14, "asymmetry": 0.96}, "Cl1": {"Vzz_1e21_V_per_m2": 6.09, "asymmetry": 0.12, "Vzz_axis": "towards a neighbouring Ce", "isotope": "35Cl", "quadrupole_coupling_size_MHz": 12.0, "highest_NQR_line_MHz": 6.03}, "Cl2": {"Vzz_1e21_V_per_m2": -2.56, "asymmetry": 0.48, "Vzz_axis": "along b", "isotope": "35Cl", "quadrupole_coupling_size_MHz": 5.05, "highest_NQR_line_MHz": 2.62}, "Cl3": {"Vzz_1e21_V_per_m2": -5.03, "asymmetry": 0.99, "isotope": "35Cl", "quadrupole_coupling_size_MHz": 9.94, "highest_NQR_line_MHz": 5.73}}}, "ground_state": {"method": "r²SCAN+rVV10", "program": "dft", "energy_above_hull_meV_per_atom": 70, "magnetic_order": "none"}, "notes_on_the_results": {"notes": ["By Löwdin's projections, Cl1's p orbital along the axis of Vzz holds 1.70 electrons, and the two across it 1.83 each on average; Cl2's p orbital along the axis of Vzz holds 1.89 electrons, and the two across it 1.84 each on average; Cl3's p orbital along the axis of Vzz holds 1.86 electrons, and the two across it 1.77 each on average. These counts move charge from anions to cations, so they compare only between sites with like neighbours, and to about 0.03 electron. In our tests an imbalance of under 0.2 electron followed the gradient poorly.", "Where the asymmetry is near 1, Vzz's sign and axis say little.", "The remaining notes are on the crystal's structure and ground state.", "At its size, the gap in r²SCAN+rVV10 is typically 20 to 40% too narrow, by our tests, and can be under half the real one."]}, "run_times": {"this_property": ["r²SCAN+rVV10 single point with electric field gradients (11 atoms, 147 k-points): 23 s on 16 vCPUs (Intel Xeon).", "r²SCAN+rVV10 single point (11 atoms, 147 k-points): 18 s on 16 vCPUs (Intel Xeon).", "Together these used 11 vCPU-minutes."]}}